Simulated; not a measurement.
{"material": "amorphous Ge₃₆Sb₃₄Te₃₀", "family": "selector and phase-change alloys", "design": {"base": "Sb", "second": "Ge", "second_percent": 36, "third": "Te", "third_percent": 30, "fourth": null, "fourth_percent": 0}, "nominal_atomic_percent": {"Ge": 36.0, "Sb": 34.0, "Te": 30.0}, "method": "One cell of this glass, which learned potentials quenched from the melt and DFT then relaxed. One cell's values scatter about the glass's. The melts were cooled under a load, which was chosen to bring six trial glasses near their measured densities. So fast a quench leaves more disorder than a real glass has, and the composition may really crystallise or unmix. VASP then calculated the cells in r²SCAN+rVV10 at one k-point, without spin. A cell counts as relaxed if no force is over 0.15 eV/Å. A learned potential proposes how the ions follow a strain or a field, and directions in which it slides are pinned. That can leave one cell's modulus a fifth too high. The moduli are Voigt's averages, an upper bound. Neighbours are counted within 0.4 Å of the sum of their covalent radii but not across four-membered rings, and their means are over the atoms. The mean bond length averages each kind of bond's median. The formation energy is from the elements' crystals and molecules, whose runs had their own cutoff and k-meshes, with no correction. The electrons' responses are plain r²SCAN's. The spectrum is of independent electrons on a finer mesh, with the empty bands raised by HSE06's shift. Tauc's line is fitted where α is 100,000 to 400,000 per cm. The index is at 1550 nm, from that spectrum alone. The index leaves out the defects' absorption, below the Tauc gap or under 0.25 eV in r²SCAN. A nearly gapless cell's index can be a fifth from the others'.", "check_against_measurements": {"summary": "Against measurements on chalcogenide films and glasses, this method's mean error, and its root-mean-square error in a change, were: density 3% low and 4% (32 cases, and 1 with no value); Young's modulus 14% low and 20% (32 cases); index 7% high and 11% (18 cases); dielectric constant κ 4% high and 24% (8 cases, and 2 with no value); Tauc gap 22% low and 29% (27 cases). Over amorphous materials of all sorts, they were 1% high and 2% for 50 bond lengths, and 1% high and 13% for 53 coordination numbers. Between like materials the Tauc gap did no better than predicting no change. There were too few cases to judge dielectric constant κ. No formation energy or thermal conductivity was compared.", "properties": {"density": {"bar": "met", "least_change_taken_as_resolved": "10%"}, "Young's modulus": {"bar": "missed, with an error in a change of 20%, against a bar of 13% and 44% for predicting no change", "least_change_taken_as_resolved": "22%"}, "refractive index": {"bar": "missed, with an error in a change of 11%, against a bar of 3.5% and 22% for predicting no change", "least_change_taken_as_resolved": "13%"}, "mean bond length": {"bar": "missed, with an error in a change of 2.7% among films, against a bar of 2% and 22% for predicting no change", "least_change_taken_as_resolved": "4%"}, "mean coordination number": {"bar": "missed, with an error in a change of 13% (15% among films), against a bar of 10% and 69% for predicting no change", "least_change_taken_as_resolved": "17%"}}, "failed": {"Tauc gap, between like materials": "an error in a change of 29%, against a bar of 9% and 24% for predicting no change"}}, "atoms_in_the_cell": {"Ge": 36, "Sb": 34, "Te": 30}, "density_g_per_cm3": 5.621, "youngs_modulus_gpa": 29.483, "mean_coordination": 3.08, "mean_bond_length_angstrom": 2.7, "formation_energy_ev_per_atom": 0.088, "refractive_index": 4.787, "tauc_gap_ev": 0.579, "bulk_modulus_gpa": 21.796, "shear_modulus_gpa": 11.566, "hse06_gap_between_levels_at_gamma_ev": 0.514, "failures": ["It gave no response to a field. Its gap in r²SCAN is under 0.25 eV, which is too narrow for a finite field."], "structure_from_the_learned_potential": {"cubic_cell_side_angstrom": 14.455, "positions_angstrom": {"Ge": [[8.449, 3.902, 8.794], [6.418, 8.931, 4.434], [4.888, 7.048, 10.027], [5.388, 11.197, 10.879], [13.036, 6.198, 10.74], [9.395, 2.263, 7.19], [9.375, 12.324, 11.019], [7.174, 7.623, 9.221], [2.861, 11.187, 5.668], [6.32, 13.683, 2.271], [8.412, 6.096, 7.75], [11.811, 0.921, 0.69], [7.231, 7.352, 13.117], [12.73, 0.45, 9.365], [13.979, 7.763, 4.651], [4.957, 7.811, 12.385], [10.239, 0.588, 8.749], [7.66, 10.724, 11.69], [13.573, 0.978, 11.63], [14.28, 7.55, 7.123], [11.514, 0.662, 12.781], [9.434, 1.738, 12.14], [3.761, 0.892, 7.027], [5.189, 2.886, 6.983], [3.943, 11.015, 1.876], [7.678, 7.534, 1.119], [11.124, 12.711, 12.644], [4.554, 4.309, 12.542], [0.246, 2.755, 0.797], [0.025, 6.566, 13.874], [9.873, 7.109, 4.073], [5.36, 1.145, 3.595], [4.739, 13.539, 11.164], [6.279, 0.306, 9.639], [9.686, 14.316, 1.139], [8.573, 0.113, 10.508]], "Sb": [[4.661, 5.403, 6.419], [5.278, 0.017, 13.612], [9.744, 4.244, 11.1], [5.413, 3.464, 2.279], [3.475, 4.952, 3.854], [7.302, 6.187, 5.314], [14.26, 1.744, 7.609], [13.363, 11.425, 12.061], [1.791, 8.194, 3.159], [11.987, 5.871, 13.211], [10.576, 11.125, 8.967], [11.161, 12.626, 4.238], [1.176, 6.197, 11.452], [9.958, 11.811, 0.362], [2.231, 1.373, 9.164], [7.096, 1.569, 5.77], [4.031, 10.195, 12.943], [12.361, 6.255, 3.212], [12.191, 8.732, 1.749], [0.737, 13.597, 12.735], [2.949, 0.447, 4.546], [12.464, 11.805, 1.765], [7.886, 3.877, 3.66], [3.051, 8.403, 8.616], [13.232, 12.278, 9.299], [4.625, 10.867, 8.388], [12.437, 8.17, 9.072], [11.057, 6.416, 7.293], [8.835, 8.318, 11.236], [5.913, 13.728, 7.206], [12.692, 0.65, 4.224], [6.049, 2.972, 9.455], [3.693, 4.655, 10.07], [13.072, 10.218, 5.132]], "Te": [[1.572, 9.006, 11.022], [5.376, 7.589, 2.311], [11.36, 2.842, 5.585], [8.304, 1.802, 0.059], [3.42, 2.15, 13.442], [14.31, 3.327, 12.532], [10.557, 9.119, 5.993], [8.863, 14.27, 3.568], [3.739, 8.61, 5.464], [3.396, 13.575, 1.059], [2.325, 13.124, 10.032], [8.978, 9.226, 2.674], [10.932, 8.477, 13.689], [9.681, 13.06, 7.18], [0.687, 10.101, 7.234], [1.405, 5.685, 7.814], [7.107, 9.744, 7.689], [1.488, 11.08, 3.256], [3.621, 6.27, 13.949], [7.166, 4.723, 12.908], [5.472, 11.785, 4.017], [0.329, 8.959, 0.436], [0.937, 5.25, 1.451], [12.176, 3.234, 1.649], [9.169, 5.435, 1.628], [12.145, 4.162, 9.352], [14.346, 13.821, 6.121], [14.07, 14.103, 1.103], [6.67, 10.899, 14.132], [1.562, 2.889, 4.365]]}}, "structure_relaxed_by_dft": {"cubic_cell_side_angstrom": 14.622, "positions_angstrom": {"Ge": [[8.651, 3.905, 8.853], [6.626, 9.015, 4.399], [5.012, 7.162, 10.268], [5.407, 11.416, 10.943], [13.249, 6.238, 10.853], [9.434, 2.187, 7.188], [9.389, 12.546, 11.144], [7.309, 7.716, 9.411], [3.18, 11.484, 5.319], [5.98, 14.099, 2.168], [8.585, 6.175, 7.94], [11.849, 0.911, 0.694], [7.364, 7.544, 13.309], [12.784, 0.325, 9.527], [14.219, 7.716, 4.874], [5.065, 7.97, 12.609], [10.345, 0.659, 8.877], [7.684, 10.919, 11.769], [13.644, 0.928, 11.769], [14.521, 7.677, 7.354], [11.559, 0.673, 12.935], [9.509, 1.824, 12.266], [3.684, 0.981, 7.036], [5.163, 2.967, 7.029], [4.081, 11.029, 1.709], [7.893, 7.688, 1.147], [11.15, 12.881, 12.784], [4.703, 4.379, 12.82], [0.3, 2.582, 0.53], [0.11, 6.44, 14.015], [10.072, 7.22, 4.211], [5.155, 1.355, 3.646], [4.805, 13.793, 11.234], [6.364, 0.367, 9.656], [9.667, 14.548, 1.157], [8.625, 0.189, 10.614]], "Sb": [[4.756, 5.531, 6.668], [5.501, 14.535, 13.77], [9.876, 4.352, 11.198], [5.387, 3.768, 2.445], [3.449, 5.153, 4.141], [7.366, 6.365, 5.534], [14.304, 1.658, 7.753], [13.359, 11.51, 12.198], [1.951, 8.045, 3.457], [12.246, 5.66, 13.326], [10.517, 11.261, 9.091], [11.177, 12.813, 4.291], [1.274, 6.31, 11.528], [9.937, 12.029, 0.35], [2.175, 1.388, 9.217], [6.971, 1.622, 5.659], [4.098, 10.371, 13.077], [12.537, 6.192, 3.471], [12.512, 8.582, 1.834], [0.603, 13.645, 12.864], [2.732, 0.664, 4.543], [12.401, 11.842, 1.801], [7.91, 4.094, 3.85], [3.168, 8.439, 8.793], [13.217, 12.277, 9.417], [4.632, 10.94, 8.463], [12.608, 8.274, 9.227], [11.222, 6.512, 7.418], [8.948, 8.525, 11.387], [5.88, 13.996, 7.208], [12.807, 0.643, 4.297], [6.169, 3.036, 9.467], [3.867, 4.711, 10.293], [13.41, 10.271, 5.074]], "Te": [[1.574, 9.13, 11.076], [5.535, 7.799, 2.28], [11.483, 2.797, 5.596], [8.35, 1.957, 0.049], [3.767, 2.215, 13.976], [0.027, 3.256, 12.483], [10.891, 9.26, 6.107], [8.895, 14.409, 3.607], [3.91, 8.834, 5.485], [3.418, 13.613, 0.906], [2.343, 13.345, 10.143], [9.238, 9.386, 2.67], [11.11, 8.195, 14.023], [9.759, 13.265, 7.299], [0.734, 10.278, 7.17], [1.328, 5.655, 7.928], [7.127, 9.793, 7.818], [1.614, 11.032, 3.072], [3.69, 6.39, 14.136], [7.297, 4.884, 13.137], [5.652, 11.923, 3.818], [0.382, 8.823, 0.432], [1.16, 5.003, 1.284], [12.486, 3.222, 1.52], [9.282, 5.535, 1.784], [12.24, 4.203, 9.465], [14.422, 13.907, 6.228], [14.046, 14.072, 1.04], [6.704, 11.13, 14.237], [1.477, 3.173, 4.641]]}}, "run_times": ["melt and quench on a learned NEP in LAMMPS, and an anneal on PET-MAD-S 1.6, 6 runs (100 atoms): 708 to 1,134 s each on 4 vCPUs (AMD EPYC, Intel Xeon).", "r²SCAN+rVV10 relaxation in VASP, 6 runs (100 atoms): 396 to 1,003 s each on 16 vCPUs (AMD EPYC, Intel Xeon).", "r²SCAN response to a field in VASP, with no result, 3 runs: 73 to 132 s each on 16 vCPUs (AMD EPYC, Intel Xeon).", "r²SCAN+rVV10 elastic constants in VASP, 6 runs (100 atoms): 652 to 1,133 s each on 16 vCPUs (AMD EPYC, Intel Xeon).", "HSE06 levels in VASP, 4 runs (100 atoms): 139 to 261 s each on 16 vCPUs (AMD EPYC).", "r²SCAN optical spectrum in VASP, 4 runs (100 atoms): 351 to 794 s each on 16 vCPUs (AMD EPYC, Intel Xeon).", "r²SCAN response to a field in VASP (100 atoms): 2,536 s on 16 vCPUs (Intel Xeon).", "r²SCAN+rVV10 force constants in VASP (100 atoms): 520 s on 16 vCPUs (AMD EPYC)."]}